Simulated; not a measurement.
{"formula": "Sr2OClF", "space_group": "C2/m", "property": "relaxed structure and formation energy", "method": {"name": "r²SCAN", "program": "dft", "known_error": "On oxides and halides in our tests, it missed measured formation enthalpies by 0.07 eV per atom and volumes by 1% on average. Its competing phases and elements may have used any of our builds. Put on one zero, their energies agreed within 0.13 meV per atom in nine of ten, but about one magnetic run in fifty ended in another state."}, "notes": ["A learned potential took the relaxation's first steps, and DFT finished it. No distortion of lower symmetry was looked for, except any that an order of spins or orbitals brings, so the crystal may be unstable against one.", "The hull is built from a list of measured and predicted phases of these elements, in the same method. Most of those were relaxed by a learned potential and then loosely by DFT, which in a few left the potential's cell as it was.", "A label such as Sr1 counts that element's sites, in the structure's order.", "Our list of phases has no other structure of this formula, so none was compared.", "The gap in r²SCAN is typically 20 to 30% too narrow, by our tests."], "values": {"formation_energy_eV_per_atom": -3.279, "energy_above_hull_meV_per_atom": 76, "cohesive_energy_eV_per_atom": 5.0, "band_gap_eV": 3.65, "gap_is_direct": false, "least_direct_gap_eV": 3.73, "density_g_per_cm3": 3.67, "volume_Å3_per_atom": 22.24, "magnetic_order": "none", "dimensions_of_bonding": 3, "is_polar": false, "nearest_neighbours_Å": {"Sr–O": 2.26, "Sr–F": 2.42, "Sr–Cl": 3.05}, "neighbours": {"Sr1": "1 O at 2.26 Å, 2 F at 2.42 Å and 3 Cl (2 at 3.05 and 1 at 3.10 Å)", "Sr2": "3 O (2 at 2.41 and 1 at 2.42 Å), 2 F at 2.55 and 2.72 Å and 2 Cl at 3.28 Å", "O": "4 Sr (1 at 2.26, 2 at 2.41 and 1 at 2.42 Å)", "Cl": "5 Sr (2 at 3.05, 1 at 3.10 and 2 at 3.28 Å)", "F": "4 Sr (2 at 2.42, 1 at 2.55 and 1 at 2.72 Å)"}, "shortest_distances_of_other_pairs_Å": {"Sr–Sr": 3.58}, "lowest_mixture_of_other_formulas": [{"formula": "SrClF", "space_group": "P4/nmm", "share_of_atoms": 0.6, "formation_energy_eV_per_atom": -3.609, "structure_is_from": "the Materials Project"}, {"formula": "SrO", "space_group": "Fm-3m", "share_of_atoms": 0.4, "formation_energy_eV_per_atom": -2.976, "structure_is_from": "the Materials Project"}], "energy_above_that_mixture_meV_per_atom": 76}, "structure": {"cell": {"a": 13.879, "b": 4.126, "c": 10.003, "beta": 129.05}, "sites": [["Sr", "4i", 0.0693, 0, 0.3198], ["Sr", "4i", 0.3191, 0, 0.9344], ["O", "4i", 0.1344, 0, 0.9105], ["Cl", "4i", 0.3224, 0, 0.3936], ["F", "4i", 0.4315, 0, 0.8083]], "relaxed_in": "r²SCAN", "before_relaxation": {"source": "a calculated one from the Alexandria database", "space_group": "C2/m", "cell": {"a": 14.107, "b": 4.153, "c": 10.172, "beta": 129.52}, "sites": [["Sr", "4i", 0.0699, 0, 0.3181], ["Sr", "4i", 0.3177, 0, 0.9341], ["O", "4i", 0.1345, 0, 0.9106], ["Cl", "4i", 0.3242, 0, 0.398], ["F", "4i", 0.4295, 0, 0.8084]]}}, "notes_on_the_results": {"notes": ["Through its 1 O, 3 Cl and 2 F, Sr1 shares edges with 9 Sr, and corners with 3 Sr (Sr–O/Cl–Sr 132 to 175°). Through its 3 O, 2 Cl and 2 F, Sr2 shares edges with 10 Sr, and corners with 3 Sr.", "The formation energy is relative to fcc Sr (ferromagnetic in r²SCAN, unlike the real metal; the moments lower that metal by about 8 meV per Sr atom), O₂ molecules, Cl₂ molecules and F₂ molecules.", "No moments survive from a start with parallel spins.", "The band gap is indirect, from a point near k = (1, 0.42, −0.5) to Γ. The least direct gap lies at Γ. Here k is in the reciprocal axes of the conventional cell."]}, "run_times": {"relaxation_and_ground_state": ["The learned potential PET-MAD, first guess at the structure, which DFT may not use (10 atoms): 12 s on 4 vCPUs (AMD EPYC).", "r²SCAN single point, 2 runs (10 atoms): 10 s (180 k-points) and 17 s (48 k-points, spin-polarised) on 4 vCPUs.", "r²SCAN relaxation (10 atoms, 48 k-points, 4 steps): 22 s on 4 vCPUs (Intel Xeon).", "r²SCAN single point with band energies, 2 runs (10 atoms, 48 k-points): 13 s (bands at 13 k-points) and 21 s (bands at 74 k-points) on 4 vCPUs (Intel Xeon).", "Together these used 6.3 vCPU-minutes."]}}